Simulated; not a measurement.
{"formula": "Si3N4", "space_group": "Fd-3m", "property": "point defect", "of": {"defect": "Si vacancy", "site": ["Si", "16d", 0.5, 0.5, 0.5]}, "method": {"name": "HSE06 supercell at one k-point, with the atoms held where r²SCAN left them after a search in PBEsol, and corrected for its size", "program": "VASP 6.6.1, with our DFT code for the band gap and the permittivities, and pydefect 0.10.1 for the correction", "known_error": "This sort of defect wasn't checked systematically, but donors' levels deeper than 0.1 eV were 0.3 eV from measured ones on average, and anion vacancies' 0.5 eV; it binds localised holes less deeply than our study in r²SCAN, by up to 2 eV in the widest gaps."}, "notes": ["At a charge of −2 or above, the vacancy's holes can bond the anions around it in many ways. So further starting structures brought those anions together, or moved one towards the empty site. The most promising new structures, if any, were also relaxed in r²SCAN, and count where it finds them clearly lower. A still lower one isn't ruled out.", "Each charge's spin was chosen at a k-point that splits degenerate levels, and in PBEsol unless another came close there, so a higher one may be the true one.", "The remaining notes are on the crystal's structure and ground state.", "The gap in r²SCAN is typically 20 to 30% too narrow, by our tests."], "caution": "Some of these results are doubtful; see the notes after them.", "structure": {"origin_choice": 2, "cell": {"a": 7.73}, "sites": [["Si", "8a", 0.125, 0.125, 0.125], ["Si", "16d", 0.5, 0.5, 0.5], ["N", "32e", 0.2574, 0.2574, 0.2574]], "relaxed_in": "r²SCAN", "starting_structure": "a calculated one from the Open Quantum Materials Database"}, "values": {"host_band_gap_eV": 4.75, "stable_charges": null, "transition_levels": [{"charges": "+3/+2", "above_valence_band_eV": null, "below_conduction_band_eV": null}, {"charges": "+2/0", "above_valence_band_eV": null, "below_conduction_band_eV": null}, {"charges": "0/-1", "above_valence_band_eV": 1.48, "below_conduction_band_eV": 3.27}, {"charges": "-1/-2", "above_valence_band_eV": 1.88, "below_conduction_band_eV": 2.87}, {"charges": "-2/-3", "above_valence_band_eV": 2.16, "below_conduction_band_eV": 2.59}, {"charges": "-3/-4", "above_valence_band_eV": 2.64, "below_conduction_band_eV": 2.11}]}, "ground_state": {"method": "r²SCAN", "program": "our DFT code", "energy_above_hull_meV_per_atom": 161, "magnetic_order": "none"}, "notes_on_the_results": {"notes": ["Charges from +4 to −4 were calculated, in a supercell of 84 atoms whose images lie 9.5 Å apart. There, at one mean-value k-point, away from Γ, VASP relaxed 54 defect structures with PBEsol, and then, with r²SCAN, the best at each charge that the defect held. A relaxation stops, often at its first step in the second functional, once it is predicted to gain under 4 meV more in the first or 8 meV in the second, and that gain is counted. One that runs out of steps may have up to 50 meV left. The size correction (after Kumagai and Oba) uses a static permittivity of 12.0. Of two sites it is on the one that is lowest at a charge of −4, by 1.61 eV in PBEsol. Its other charges were started only there, and on another site its levels may differ.", "VASP then ran HSE06 on ten of the defect's structures and on the perfect cell, with the atoms held. Those are the states that were stable in r²SCAN or might become so, and the hybrid hasn't tested any other charge. The valence-band top is the perfect cell's highest level, moved by r²SCAN's step from its k-point to the true top, and the gap of 4.8 eV is HSE06's by our DFT code.", "The study in r²SCAN has these doubts. The closed shell at a charge of +2 came out unstable beside a stable open one, from whose structure it wasn't started. So a lower form or spin of it may have been missed, and its energy and levels aren't settled. The hybrid ran only on its structures, so a level beside a charge of +2 isn't settled here either.", "As the Fermi level rises through the gap, the defect's charge seems to go from +3 to +2, then 0, then −1, then −2, then −3, then −4. (+3/+2) isn't settled, and came out 0.64 eV above the valence-band top and 4.11 eV below the conduction-band bottom. (+2/0) isn't settled, and came out 1.22 eV above the valence-band top and 3.53 eV below the conduction-band bottom. It takes more than one electron at once (negative U), and there the charge +1 lies 0.21 eV higher. (0/−1) lies 1.48 eV above the valence-band top and 3.27 eV below the conduction-band bottom. (−1/−2) lies 1.88 eV above the valence-band top and 2.87 eV below the conduction-band bottom. (−2/−3) lies 2.16 eV above the valence-band top and 2.59 eV below the conduction-band bottom. (−3/−4) lies 2.64 eV above the valence-band top and 2.11 eV below the conduction-band bottom.", "Counting from the valence-band top, the study from r²SCAN's energies, in the same gap, has (+4/+3) at 0.17 eV; (+3/+1) at 0.67 eV; (+1/0) at 1.11 eV; (0/−1) at 1.58 eV; (−1/−2) at 2.00 eV; (−2/−3) unsettled at 2.59 eV; (−3/−4) at 2.95 eV. That study's energy at a charge of −3 isn't plain r²SCAN's, whose self-interaction tends to spread a carrier. The trapped hole's energy is taken from its orbital, as calculated in the same structure without that carrier. Not all of that study's levels are settled.", "At a charge of −4, its 6 nearest N (at first 1.88 Å away) move about 0.15 Å outwards. At a charge of −3, with one unpaired electron and 59% of the atoms' spin on one N, its 6 nearest N (at first 1.88 Å away) move about 0.15 Å outwards. At a charge of −2, with two unpaired electrons and 77% of the atoms' spin on six N, its 6 nearest N (at first 1.88 Å away) move about 0.15 Å outwards. At a charge of −1, with three unpaired electrons and 79% of the atoms' spin on six N, its 6 nearest N (at first 1.88 Å away) move about 0.1 Å outwards. At a charge of 0, with two unpaired electrons and 75% of the atoms' spin on five N, its 6 nearest N (at first 1.88 Å away) move about 0.1 Å outwards.", "At a charge of +4, HSE06 leaves a force of 1.4 eV/Å, net of any in the perfect cell, on an atom of a localised state that misses being stable by 0.13 eV, so that state might gain up to some tenths of an eV by relaxing. With self-interaction taken out, the study in r²SCAN traps a hole 2.95 eV from the valence-band top, at a charge of −3. Methods can differ by half an eV or more on such a carrier, even on one structure.", "HSE06 often makes so wide a gap too narrow, by a few tenths of an eV or, in the widest, by over 2 eV, so levels may lie further from one edge or both than is given, and one just inside the true gap may be missed.", "The remaining notes are on the crystal's structure and ground state.", "The crystal lies 161 meV per atom above another structure of this formula, a measured one (COD 2102550) in space group P6_3/m."]}, "run_times": {"this_property": ["Our DFT code, r²SCAN single point (14 atoms, 5×5×5 k-mesh): 6 s on 4 vCPUs (AMD EPYC).", "Our DFT code, HSE06 single point with band energies (14 atoms, 4×4×4 k-mesh, bands at 1 k-point): 15 s on 16 vCPUs (AMD EPYC).", "Our DFT code, r²SCAN single point with band energies (14 atoms, 6×6×6 k-mesh, bands at 4 k-points): 5 s on 4 vCPUs (AMD EPYC).", "Our DFT code, r²SCAN DFPT Γ-point phonons, permittivity and Born charges with their ground state (14 atoms, 5×5×5 k-mesh, further k-points of its own for the field's response): 12 s on 16 vCPUs (AMD EPYC).", "pydefect, finite-size charge corrections, 68 runs: 2 to 3 s each on 4 vCPUs, summing to 2.6 min.", "Its runs, timed or not, include those on the perfect crystal, and the semilocal search for the defect's structures."]}}